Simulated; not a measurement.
{"formula": "Ag4TeF10", "space_group": "I4/m", "property": "relaxed structure and formation energy", "method": {"name": "r²SCAN", "program": "dft", "known_error": "On oxides and halides in our tests, it missed measured formation enthalpies by 0.07 eV per atom and volumes by 1% on average. Its competing phases and elements may have used one too. Put on one zero, their energies agreed within 0.13 meV per atom in nine of ten, but about one magnetic run in fifty ended in another state."}, "notes": ["A learned potential took the relaxation's first steps, and DFT finished it. No distortion of lower symmetry was looked for, except any that an order of spins or orbitals brings, so the crystal may be unstable against one.", "The values with spin–orbit coupling rest on a further run, with no atom moved and the spins started along c. All the others leave it out.", "The hull is built from a list of measured and predicted phases of these elements, in the same method. Most of those were relaxed by a learned potential and then loosely by DFT, which in a few left the potential's cell as it was.", "In our tests the cohesive energies of 22 transition metals missed by 0.4 eV per atom on average, and a compound carries its elements' errors in proportion.", "The states at the Fermi level are averaged over about 0.1 eV.", "A label such as F1 counts that element's sites, in the structure's order.", "The formation energy is relative to fcc Ag, trigonal Te and F₂ molecules.", "Our list of phases has no other structure of this formula, so none was compared.", "Without a U, r²SCAN can turn an insulating oxide or halide with moments into a metal.", "r²SCAN can give a metal moments that are too large, or that the real one lacks, and can choose the wrong order."], "caution": "Some of these results are doubtful; see the notes after them.", "values": {"formation_energy_eV_per_atom": -1.531, "energy_above_hull_meV_per_atom": 107, "cohesive_energy_eV_per_atom": 3.03, "band_gap_eV": 0.0, "states_at_fermi_level_per_eV_per_atom": 0.34, "unenhanced_sommerfeld_coefficient_mJ_per_K2_per_mol_of_atoms": 0.81, "density_g_per_cm3": 6.05, "volume_Å3_per_atom": 13.71, "magnetic_order": "ferromagnetic", "kind_of_order_is_decided_in_this_method": false, "net_moment_μB_per_formula_unit": 2.0, "formation_energy_with_spin_orbit_eV_per_atom": -1.527, "band_gap_with_spin_orbit_eV": 0.0, "states_at_fermi_level_with_spin_orbit_per_eV_per_atom": 0.35, "dimensions_of_bonding": 3, "is_polar": false, "nearest_neighbours_Å": {"Te–F": 2.19, "Ag–F": 2.3}, "neighbours": {"Ag": "8 F at 2.30 to 2.59 Å [distorted AgF₈ cube]", "Te": "8 F at 2.19 Å [TeF₈ cube]", "F1": "4 Ag at 2.31 Å", "F2": "1 Te at 2.19 Å and 3 Ag (1 at 2.30, 1 at 2.55 and 1 at 2.59 Å)"}, "shortest_distances_of_other_pairs_Å": {"Ag–Ag": 3.72}, "lowest_mixture_of_other_formulas": [{"formula": "AgF", "space_group": "P6_3/mmc", "share_of_atoms": 0.533, "formation_energy_eV_per_atom": -1.159, "structure_is_from": "our own calculations"}, {"formula": "TeF6", "space_group": "Pnma", "share_of_atoms": 0.467, "formation_energy_eV_per_atom": -2.186, "structure_is_from": "the Materials Project"}], "energy_above_that_mixture_meV_per_atom": 107}, "structure": {"cell": {"a": 8.69, "c": 5.447}, "sites": [["Ag", "8h", 0.1949, 0.411, 0], ["Te", "2a", 0, 0, 0], ["F", "4d", 0, 0.5, 0.25], ["F", "16i", 0.1163, 0.1689, 0.2338]], "relaxed_in": "r²SCAN", "before_relaxation": {"source": "a calculated one from the Alexandria database", "space_group": "I4/m", "cell": {"a": 8.841, "c": 5.558}, "sites": [["Ag", "8h", 0.1953, 0.4116, 0], ["Te", "2a", 0, 0, 0], ["F", "4d", 0, 0.5, 0.25], ["F", "16i", 0.1185, 0.1651, 0.2312]]}}, "notes_on_the_results": {"notes": ["Through its 8 F, Ag shares edges with 9 Ag and 3 Te. Through its 8 F, Te shares edges with 12 Ag.", "The AgF in the mixture lies 20 meV per atom below a measured form, which is in space group Fm-3m (COD 9008598).", "The magnetic order is undecided, since the lowest states are too close to rank with confidence.", "Any gap is under 0.05 eV. Its Fermi level lies about 0.2 eV below a gap of about 3.3 eV, with 2 holes between them for every 15 atoms."]}, "run_times": {"relaxation_and_ground_state": ["The learned potential PET-MAD, first guess at the structure, which DFT may not use (15 atoms): 16 s on 4 vCPUs (AMD EPYC).", "r²SCAN single point, 2 runs (15 atoms): 10 s (160 k-points, light settings) and 11 s (45 k-points, spin-polarised) on 4 vCPUs (AMD EPYC).", "r²SCAN single point, 10 runs (spin-polarised): from 9 s (15 atoms, 192 k-points, light settings) to 56 s (60 atoms, 48 k-points, light settings) on 16 vCPUs (AMD EPYC), summing to 3.1 min.", "r²SCAN relaxation (15 atoms, 180 k-points, spin-polarised, 6 steps): 18 s on 16 vCPUs (AMD EPYC).", "r²SCAN single point (15 atoms, 160 k-points, spin-polarised, light settings): 32 s on 16 vCPUs (AMD EPYC).", "r²SCAN single point with band energies, 2 runs (15 atoms, 500 k-points, spin-polarised): 19 s (bands at 22 k-points) and 31 s (bands at 192 k-points) on 16 vCPUs (AMD EPYC).", "r²SCAN single point with density of states (15 atoms, 6×6×6 k-mesh, 12×12×12 k-mesh for the density of states, spin-polarised): 34 s on 16 vCPUs (AMD EPYC).", "r²SCAN+SOC single point with density of states (15 atoms, 6×6×6 k-mesh, 12×12×12 k-mesh for the density of states): 4.5 min on 16 vCPUs (AMD EPYC).", "Together these used 2.6 vCPU-hours."]}}